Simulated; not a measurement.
{"material": "Ti₂AlN on O-terminated diamond(001)", "family": "contacts to diamond", "design": {"semiconductor": "diamond", "face": "(001)", "contact": "Ti2AlN", "termination": "O"}, "name": "Ti₂AlN on O-terminated diamond(001)", "semiconductor": "diamond", "semiconductor_face": "(001)", "contact": "Ti2AlN", "contact_structure": "MAX phase", "contact_space_group": "P6_3/mmc", "spin": "none, so any magnetic order is left out", "terminating_element": "O", "segregated_element": null, "method": "Periodic cells of alternating semiconductor and contact, each with two interfaces and its own orientation of the contact, which takes the strain. The learned potential PET-MAD chose each cell's endings and arrangement. Our DFT code then relaxed all but the semiconductor's middle in r²SCAN (PAW, 480 eV). A barrier joins r²SCAN's Fermi level to the bulk's HSE06 band edges through the electrostatic potential in that middle, with spin–orbit coupling in the valence edge. It and the interface energy are means of the cell's two interfaces. The interface energy is against the bulk semiconductor and the strained contact, whose strain energy is the learned potential's, at the chemical potentials given, which are in the middle of any range that is left free, and against the pure element for any added atoms. That with no reservoir has each cell at the potentials that favour it least, of those that the two crystals allow. A relaxation has settled once its forces are under 0.12 eV/Å and the next step promises under 0.03 eV, or once they are under 0.35 eV/Å and two steps have gained under 0.03 eV.", "check_against_measurements": {"summary": "This method failed its comparison with measurements on such contacts. Against published hole barriers of 38 contacts on bare or terminated diamond, it was 0.62 eV off (root mean square), and 0.31 eV too high on average. The difference between two contacts or terminations was 0.66 eV off, which ties with the 0.67 eV of predicting none. Compounds and interface energies are unchecked. That comparison came before terminated faces were made to keep their order, and a rerun of most of those cases was no better. The calculated gap is 5.30 eV, against a measured 5.47 (as quoted by Baumann and Nemanich, Journal of Applied Physics 83, 2072, 1998). So these values are this method's, and aren't known to be a real contact's.", "properties": {}}, "notes": ["the interface energy includes the added atoms' binding, against their own gas or crystal, so it can be negative", "every interface is clean and at 0 K; the search lets the outer 3 to 4 Å of each crystal mix, which for a reactive metal can take up most or all of the contact, as that may be only 11 Å thick", "the search is short and can miss the lowest arrangement, and the barriers have no image lowering or band bending", "the k-mesh is shifted to leave out the zone's centre, so states at a band's very edge aren't sampled; a negative barrier means that the Fermi level lies in the band, and its size is rough", "VASP supplied the band edges' small steps from the k-mesh to the true extrema, and the spin–orbit shift", "each face has one terminating atom for each of its outer atoms, and the search favoured arrangements that keep that layer on it under the contact"], "electron_barrier_eV": 3.02, "hole_barrier_eV": 2.28, "hse06_band_gap_eV": 5.3, "interface_energy_J_per_m2": -6.88, "interface_energy_with_no_reservoir_J_per_m2": -5.02, "values_are": "means over the cells", "cells_without_a_result": 0, "barrier_standard_error_eV": 0.37, "barrier_standard_error_is": "from the 0.52 eV by which such a contact's cells usually scatter", "chemical_potentials_against_the_elements_eV": {"C": 0.0, "Ti": -0.86, "Al": -1.73, "N": -1.73}, "cells": [{"contact_face": "(0001)", "contact_strains_percent": [-2.4, -3.4], "area_angstrom2": 50.7, "formula": "C160Al14N21O16Ti42", "electron_barrier_eV": 2.9, "hole_barrier_eV": 2.4, "interface_energy_J_per_m2": -7.06, "k_mesh": [6, 4, 1], "largest_force_eV_per_angstrom": 0.212, "relaxation_settled": true, "thickest_mixed_layer_angstrom": 0.0, "contact_atoms": 77, "contact_atoms_over_3.6_angstrom_from_the_semiconductors": 63, "structure_from_the_learned_potential": {"lattice_angstrom": [[-5.035, 0.0, 0.0], [-2.518, -10.071, 0.0], [-1.612, -0.923, 38.338]], "species": ["Ti", "Ti", "Ti", "Ti", "Ti", "Ti", "Ti", "N", "N", "N", "N", "N", "N", "N", "Ti", "Ti", "Ti", "Ti", "Ti", "Ti", "Ti", "O", "O", "O", "O", "O", "O", "O", "O", "C", "C", "C", "C", "C", "C", "C", "C", "C", "C", "C", "C", "C", "C", "C", "C", "C", "C", "C", "C", "C", "C", "C", "C", "C", "C", "C", "C", "C", "C", "C", "C", "C", "C", "C", "C", "C", "C", "C", "C", "C", "C", "C", "C", "C", "C", "C", "C", "C", "C", "C", "C", "C", "C", "C", "C", "C", "C", "C", "C", "C", "C", "C", "C", "C", "C", "C", "C", "C", "C", "C", "C", "C", "C", "C", "C", "C", "C", "C", "C", "C", "C", "C", "C", "C", "C", "C", "C", "C", "C", "C", "C", "C", "C", "C", "C", "C", "C", "C", "C", "C", "C", "C", "C", "C", "C", "C", "C", "C", "C", "C", "C", "C", "C", "C", "C", "C", "C", "C", "C", "C", "C", "C", "C", "C", "C", "C", "C", "C", "C", "C", "C", "C", "C", "C", "C", "C", "C", "C", "C", "C", "C", "C", "C", "C", "C", "C", "C", "C", "C", "C", "C", "C", "C", "C", "C", "C", "C", "C", "C", "O", "O", "O", "O", "O", "O", "O", "O", "Ti", "Ti", "Ti", "Ti", "Ti", "Ti", "Ti", "N", "N", "N", "N", "N", "N", "N", "Ti", "Ti", "Ti", "Ti", "Ti", "Ti", "Ti", "Al", "Al", "Al", "Al", "Al", "Al", "Al", "Ti", "Ti", "Ti", "Ti", "Ti", "Ti", "Ti", "N", "N", "N", "N", "N", "N", "N", "Ti", "Ti", "Ti", "Ti", "Ti", "Ti", "Ti", "Al", "Al", "Al", "Al", "Al", "Al", "Al"], "cartesian_positions_angstrom": [[-3.356, -8.791, -13.07], [-3.338, -0.163, -13.056], [-5.855, -7.35, -13.054], [-0.84, -1.613, -13.036], [-3.354, -5.899, -13.031], [-3.34, -3.042, -13.009], [-5.857, -4.474, -13.006], [-1.683, -0.142, -11.89], [-4.202, -7.368, -11.884], [-6.667, -8.791, -11.87], [-4.169, -1.587, -11.829], [-1.651, -5.922, -11.821], [-1.687, -3.029, -11.796], [-4.202, -4.48, -11.786], [-5.035, -0.124, -10.767], [-2.517, -7.387, -10.765], [-5.029, -2.982, -10.663], [-2.507, -4.514, -10.644], [-4.985, -5.994, -10.559], [-2.467, -1.512, -10.556], [-4.982, -8.797, -10.511], [-3.714, -0.042, -9.298], [-1.323, -0.068, -9.29], [-3.839, -7.475, -9.29], [-6.24, -7.506, -9.294], [-3.732, -2.517, -9.248], [-6.261, -5.044, -9.24], [-1.301, -2.55, -9.227], [-3.804, -5.004, -9.217], [-3.772, -0.444, -7.955], [-1.266, -0.448, -7.946], [-6.281, -7.107, -7.949], [-3.774, -2.082, -7.939], [-3.782, -7.096, -7.945], [-6.291, -5.468, -7.932], [-1.262, -2.087, -7.932], [-3.776, -5.458, -7.92], [-5.035, -0.074, -7.156], [-2.515, -7.466, -7.149], [-5.035, -2.441, -7.135], [-2.52, -0.091, -7.128], [-5.031, -7.46, -7.132], [-5.037, -5.121, -7.118], [-2.517, -5.118, -7.124], [-2.518, -2.436, -7.122], [-2.519, -8.81, -6.322], [-5.036, -8.804, -6.316], [-2.52, -3.772, -6.309], [-5.036, -3.783, -6.309], [-5.033, -1.259, -6.157], [-2.513, -6.298, -6.157], [-2.519, -1.265, -6.144], [-5.038, -6.29, -6.146], [-3.772, -8.812, -5.392], [-6.299, -8.81, -5.39], [-3.775, -3.774, -5.38], [-1.261, -3.773, -5.381], [-1.258, -1.249, -5.3], [-3.773, -6.304, -5.302], [-6.293, -6.307, -5.297], [-3.778, -1.253, -5.297], [-3.781, -10.064, -4.446], [-6.292, -10.061, -4.449], [-3.773, -7.565, -4.455], [-6.296, -7.564, -4.447], [-3.777, -2.519, -4.449], [-1.259, -2.518, -4.451], [-6.295, -5.032, -4.455], [-3.774, -5.033, -4.456], [-5.036, -10.071, -3.561], [-5.036, -7.553, -3.561], [-5.036, -5.036, -3.561], [-2.518, -10.071, -3.561], [-2.518, -7.553, -3.561], [-2.518, -5.036, -3.561], [-2.518, -2.518, -3.561], [-5.036, -2.518, -3.561], [-5.036, -8.812, -2.67], [-5.036, -6.294, -2.67], [-5.036, -3.777, -2.67], [-2.518, -8.812, -2.67], [-2.518, -6.294, -2.67], [-2.518, -3.777, -2.67], [-2.518, -1.259, -2.67], [-5.036, -1.259, -2.67], [-1.259, -1.259, -1.78], [-3.777, -8.812, -1.78], [-3.777, -6.294, -1.78], [-3.777, -1.259, -1.78], [-6.294, -8.812, -1.78], [-6.294, -6.294, -1.78], [-1.259, -3.777, -1.78], [-3.777, -3.777, -1.78], [-3.777, -10.071, -0.89], [-3.777, -7.553, -0.89], [-3.777, -5.036, -0.89], [-3.777, 0.0, -0.89], [-6.294, -7.553, -0.89], [-6.294, -5.036, -0.89], [-1.259, -2.518, -0.89], [-3.777, -2.518, -0.89], [-5.036, -2.518, 0.0], [-2.518, -10.071, 0.0], [-2.518, -7.553, 0.0], [-2.518, -2.518, 0.0], [-5.036, -10.071, 0.0], [-5.036, -7.553, 0.0], [-5.036, -5.036, 0.0], [-2.518, -5.036, 0.0], [-5.036, -1.259, 0.89], [-2.518, -8.812, 0.89], [-2.518, -6.294, 0.89], [-2.518, -1.259, 0.89], [-5.036, -8.812, 0.89], [-5.036, -6.294, 0.89], [-5.036, -3.777, 0.89], [-2.518, -3.777, 0.89], [-3.777, -3.777, 1.78], [-3.777, -1.259, 1.78], [-6.294, -8.812, 1.78], [-1.259, -3.777, 1.78], [-1.259, -1.259, 1.78], [-3.777, -8.812, 1.78], [-3.777, -6.294, 1.78], [-6.294, -6.294, 1.78], [-3.777, -2.518, 2.67], [-6.294, -10.071, 2.67], [-6.294, -7.553, 2.67], [-1.259, -2.518, 2.67], [-3.777, -10.071, 2.67], [-3.777, -7.553, 2.67], [-3.777, -5.036, 2.67], [-1.259, -5.036, 2.67], [-2.518, -5.036, 3.561], [-2.518, -2.518, 3.561], [-5.036, -10.071, 3.561], [-5.036, -5.036, 3.561], [-5.036, -2.518, 3.561], [-2.518, -10.071, 3.561], [-2.518, -7.553, 3.561], [-5.036, -7.553, 3.561], [-5.038, -8.826, 4.453], [-2.519, -6.269, 4.448], [-5.032, -6.279, 4.448], [-2.515, -3.793, 4.457], [-2.514, -8.834, 4.448], [-2.512, -1.249, 4.455], [-5.034, -1.247, 4.451], [-5.031, -3.788, 4.449], [-3.777, -6.281, 5.342], [-6.298, -8.824, 5.341], [-3.775, -8.825, 5.342], [-6.294, -6.283, 5.338], [-1.252, -1.243, 5.345], [-1.251, -3.79, 5.342], [-3.777, -1.248, 5.343], [-3.778, -3.789, 5.346], [-6.297, -7.554, 6.172], [-3.786, -7.547, 6.17], [-1.244, -2.517, 6.186], [-3.769, -2.52, 6.19], [-1.25, -0.006, 6.284], [-6.289, -5.03, 6.281], [-3.777, -5.035, 6.283], [-6.295, -10.072, 6.287], [-2.528, -7.554, 7.028], [-5.044, -7.555, 7.023], [-2.505, -2.527, 7.04], [-5.021, -2.523, 7.057], [-2.509, -5.032, 7.198], [-5.026, -10.072, 7.21], [-2.522, -10.073, 7.215], [-5.033, -5.039, 7.212], [-5.036, -8.723, 8.004], [-5.056, -6.376, 8.004], [-2.527, -6.378, 8.004], [-2.534, -8.73, 8.012], [-2.495, -3.696, 8.02], [-2.493, -1.354, 8.021], [-5.022, -1.338, 8.041], [-5.012, -3.705, 8.041], [-6.302, -8.408, 8.781], [-3.792, -6.705, 8.784], [-3.75, -1.707, 8.83], [-6.32, -6.786, 8.839], [-3.797, -8.324, 8.838], [-1.24, -3.353, 8.839], [-3.739, -3.349, 8.833], [-1.238, -1.7, 8.844], [-6.33, -8.965, 10.036], [-3.812, -6.144, 10.037], [-1.266, -3.809, 10.171], [-3.657, -1.315, 10.172], [-1.266, -1.23, 10.172], [-3.656, -3.729, 10.174], [-6.374, -6.505, 10.21], [-3.858, -8.606, 10.208], [-5.03, -9.828, 11.359], [-2.511, -5.288, 11.362], [-2.492, -2.522, 11.457], [-4.886, -6.826, 11.536], [-2.371, -8.29, 11.537], [-4.968, -3.933, 11.638], [-4.968, -1.111, 11.638], [-5.74, -8.294, 12.661], [-5.817, -5.398, 12.664], [-3.222, -6.823, 12.662], [-3.3, -9.717, 12.665], [-0.795, -2.522, 12.749], [-3.277, -3.946, 12.76], [-3.277, -1.097, 12.76], [-6.622, -6.837, 13.872], [-4.106, -8.277, 13.873], [-4.108, -5.415, 13.889], [-6.625, -9.699, 13.889], [-1.61, -3.976, 13.921], [-1.61, -1.068, 13.921], [-4.114, -2.521, 13.943], [-4.961, -9.7, 16.147], [-2.442, -8.268, 16.143], [-4.96, -6.839, 16.143], [-2.441, -2.518, 16.162], [-4.963, -1.067, 16.16], [-2.444, -5.407, 16.147], [-4.964, -3.969, 16.16], [-6.638, -9.711, 18.412], [-4.12, -8.274, 18.411], [-6.638, -6.837, 18.411], [-4.123, -2.52, 18.411], [-1.604, -1.08, 18.411], [-4.122, -5.4, 18.412], [-1.605, -3.961, 18.411], [-3.28, -1.08, 19.602], [-3.278, -9.711, 19.602], [-5.795, -8.272, 19.602], [-3.281, -3.958, 19.602], [-0.763, -2.519, 19.602], [-3.278, -6.835, 19.602], [-5.797, -5.396, 19.602], [-4.954, -9.712, 20.795], [-2.436, -8.272, 20.796], [-4.955, -6.833, 20.796], [-2.438, -2.521, 20.795], [-4.955, -1.081, 20.795], [-2.438, -5.396, 20.796], [-4.956, -3.958, 20.796], [-6.633, -9.711, 23.04], [-4.112, -8.266, 23.042], [-6.628, -6.826, 23.053], [-4.112, -2.527, 23.051], [-1.596, -1.086, 23.04], [-4.107, -5.392, 23.058], [-1.59, -3.962, 23.057]]}, "structure_relaxed_in_r2scan": {"lattice_angstrom": [[-5.035, 0.0, 0.0], [-2.518, -10.071, 0.0], [-1.579, -0.918, 38.44]], "species": ["Ti", "Ti", "Ti", "Ti", "Ti", "Ti", "Ti", "N", "N", "N", "N", "N", "N", "N", "Ti", "Ti", "Ti", "Ti", "Ti", "Ti", "Ti", "O", "O", "O", "O", "O", "O", "O", "O", "C", "C", "C", "C", "C", "C", "C", "C", "C", "C", "C", "C", "C", "C", "C", "C", "C", "C", "C", "C", "C", "C", "C", "C", "C", "C", "C", "C", "C", "C", "C", "C", "C", "C", "C", "C", "C", "C", "C", "C", "C", "C", "C", "C", "C", "C", "C", "C", "C", "C", "C", "C", "C", "C", "C", "C", "C", "C", "C", "C", "C", "C", "C", "C", "C", "C", "C", "C", "C", "C", "C", "C", "C", "C", "C", "C", "C", "C", "C", "C", "C", "C", "C", "C", "C", "C", "C", "C", "C", "C", "C", "C", "C", "C", "C", "C", "C", "C", "C", "C", "C", "C", "C", "C", "C", "C", "C", "C", "C", "C", "C", "C", "C", "C", "C", "C", "C", "C", "C", "C", "C", "C", "C", "C", "C", "C", "C", "C", "C", "C", "C", "C", "C", "C", "C", "C", "C", "C", "C", "C", "C", "C", "C", "C", "C", "C", "C", "C", "C", "C", "C", "C", "C", "C", "C", "C", "C", "C", "C", "C", "O", "O", "O", "O", "O", "O", "O", "O", "Ti", "Ti", "Ti", "Ti", "Ti", "Ti", "Ti", "N", "N", "N", "N", "N", "N", "N", "Ti", "Ti", "Ti", "Ti", "Ti", "Ti", "Ti", "Al", "Al", "Al", "Al", "Al", "Al", "Al", "Ti", "Ti", "Ti", "Ti", "Ti", "Ti", "Ti", "N", "N", "N", "N", "N", "N", "N", "Ti", "Ti", "Ti", "Ti", "Ti", "Ti", "Ti", "Al", "Al", "Al", "Al", "Al", "Al", "Al"], "cartesian_positions_angstrom": [[-3.377, -8.795, -13.081], [-3.358, -0.165, -13.073], [-5.876, -7.357, -13.07], [-0.849, -1.617, -13.065], [-3.363, -5.904, -13.061], [-3.354, -3.046, -13.042], [-5.872, -4.478, -13.043], [-1.686, -0.151, -11.894], [-4.205, -7.368, -11.89], [-6.679, -8.796, -11.868], [-4.187, -1.592, -11.86], [-1.672, -5.927, -11.856], [-1.687, -3.042, -11.835], [-4.204, -4.477, -11.832], [-5.037, -0.14, -10.758], [-2.522, -7.381, -10.754], [-5.032, -3.01, -10.667], [-2.515, -4.502, -10.658], [-5.006, -5.958, -10.634], [-2.485, -1.554, -10.628], [-4.975, -8.796, -10.542], [-3.73, -0.038, -9.284], [-1.323, -0.06, -9.276], [-3.836, -7.498, -9.27], [-6.248, -7.514, -9.283], [-3.75, -2.504, -9.249], [-6.271, -5.051, -9.248], [-1.291, -2.521, -9.234], [-3.806, -5.032, -9.231], [-3.77, -0.437, -7.956], [-1.265, -0.442, -7.948], [-6.284, -7.115, -7.956], [-3.774, -2.086, -7.946], [-3.781, -7.112, -7.946], [-6.294, -5.466, -7.945], [-1.258, -2.09, -7.938], [-3.777, -5.463, -7.936], [-5.035, -0.075, -7.144], [-2.514, -7.473, -7.143], [-5.033, -2.448, -7.13], [-2.518, -0.076, -7.132], [-5.034, -7.474, -7.13], [-5.037, -5.116, -7.118], [-2.517, -5.111, -7.128], [-2.517, -2.444, -7.122], [-2.518, -8.81, -6.326], [-5.037, -8.81, -6.317], [-2.519, -3.779, -6.308], [-5.037, -3.78, -6.309], [-5.034, -1.26, -6.157], [-2.516, -6.292, -6.15], [-2.519, -1.259, -6.152], [-5.036, -6.296, -6.142], [-3.776, -8.815, -5.394], [-6.297, -8.815, -5.393], [-3.779, -3.772, -5.384], [-1.26, -3.772, -5.384], [-1.259, -1.255, -5.301], [-3.775, -6.299, -5.293], [-6.295, -6.299, -5.292], [-3.777, -1.255, -5.3], [-3.776, -10.064, -4.452], [-6.295, -10.063, -4.451], [-3.776, -7.566, -4.451], [-6.295, -7.566, -4.45], [-3.777, -2.52, -4.45], [-1.258, -2.52, -4.45], [-6.295, -5.027, -4.451], [-3.776, -5.027, -4.452], [-5.036, -10.071, -3.561], [-5.036, -7.553, -3.561], [-5.036, -5.036, -3.561], [-2.518, -10.071, -3.561], [-2.518, -7.553, -3.561], [-2.518, -5.036, -3.561], [-2.518, -2.518, -3.561], [-5.036, -2.518, -3.561], [-5.036, -8.812, -2.67], [-5.036, -6.294, -2.67], [-5.036, -3.777, -2.67], [-2.518, -8.812, -2.67], [-2.518, -6.294, -2.67], [-2.518, -3.777, -2.67], [-2.518, -1.259, -2.67], [-5.036, -1.259, -2.67], [-1.259, -1.259, -1.78], [-3.777, -8.812, -1.78], [-3.777, -6.294, -1.78], [-3.777, -1.259, -1.78], [-6.294, -8.812, -1.78], [-6.294, -6.294, -1.78], [-1.259, -3.777, -1.78], [-3.777, -3.777, -1.78], [-3.777, -10.071, -0.89], [-3.777, -7.553, -0.89], [-3.777, -5.036, -0.89], [-3.777, 0.0, -0.89], [-6.294, -7.553, -0.89], [-6.294, -5.036, -0.89], [-1.259, -2.518, -0.89], [-3.777, -2.518, -0.89], [-5.036, -2.518, 0.0], [-2.518, -10.071, 0.0], [-2.518, -7.553, 0.0], [-2.518, -2.518, 0.0], [-5.036, -10.071, 0.0], [-5.036, -7.553, 0.0], [-5.036, -5.036, 0.0], [-2.518, -5.036, 0.0], [-5.036, -1.259, 0.89], [-2.518, -8.812, 0.89], [-2.518, -6.294, 0.89], [-2.518, -1.259, 0.89], [-5.036, -8.812, 0.89], [-5.036, -6.294, 0.89], [-5.036, -3.777, 0.89], [-2.518, -3.777, 0.89], [-3.777, -3.777, 1.78], [-3.777, -1.259, 1.78], [-6.294, -8.812, 1.78], [-1.259, -3.777, 1.78], [-1.259, -1.259, 1.78], [-3.777, -8.812, 1.78], [-3.777, -6.294, 1.78], [-6.294, -6.294, 1.78], [-3.777, -2.518, 2.67], [-6.294, -10.071, 2.67], [-6.294, -7.553, 2.67], [-1.259, -2.518, 2.67], [-3.777, -10.071, 2.67], [-3.777, -7.553, 2.67], [-3.777, -5.036, 2.67], [-1.259, -5.036, 2.67], [-2.518, -5.036, 3.561], [-2.518, -2.518, 3.561], [-5.036, -10.071, 3.561], [-5.036, -5.036, 3.561], [-5.036, -2.518, 3.561], [-2.518, -10.071, 3.561], [-2.518, -7.553, 3.561], [-5.036, -7.553, 3.561], [-5.037, -8.826, 4.451], [-2.518, -6.28, 4.449], [-5.034, -6.281, 4.449], [-2.517, -3.788, 4.453], [-2.518, -8.826, 4.449], [-2.516, -1.247, 4.452], [-5.032, -1.247, 4.45], [-5.034, -3.788, 4.451], [-3.778, -6.282, 5.339], [-6.297, -8.82, 5.341], [-3.777, -8.827, 5.338], [-6.294, -6.28, 5.336], [-1.254, -1.249, 5.339], [-1.255, -3.789, 5.342], [-3.775, -1.246, 5.345], [-3.776, -3.791, 5.345], [-6.3, -7.55, 6.179], [-3.784, -7.553, 6.176], [-1.251, -2.518, 6.184], [-3.771, -2.518, 6.186], [-1.259, -0.005, 6.279], [-6.293, -5.034, 6.281], [-3.776, -5.038, 6.285], [-6.293, -10.068, 6.283], [-2.528, -7.557, 7.029], [-5.044, -7.55, 7.029], [-2.506, -2.517, 7.037], [-5.028, -2.515, 7.048], [-2.512, -5.034, 7.205], [-5.029, -10.072, 7.206], [-2.522, -10.074, 7.206], [-5.04, -5.036, 7.21], [-5.036, -8.731, 8.008], [-5.054, -6.372, 8.013], [-2.521, -6.374, 8.007], [-2.532, -8.737, 8.013], [-2.503, -3.697, 8.02], [-2.504, -1.339, 8.022], [-5.028, -1.332, 8.038], [-5.026, -3.702, 8.035], [-6.303, -8.413, 8.798], [-3.788, -6.694, 8.797], [-3.755, -1.697, 8.84], [-6.316, -6.774, 8.845], [-3.794, -8.333, 8.845], [-1.248, -3.346, 8.85], [-3.755, -3.34, 8.84], [-1.249, -1.691, 8.852], [-6.32, -8.935, 10.055], [-3.803, -6.169, 10.053], [-1.275, -3.798, 10.166], [-3.675, -1.312, 10.161], [-1.275, -1.238, 10.168], [-3.677, -3.722, 10.161], [-6.363, -6.474, 10.194], [-3.847, -8.63, 10.195], [-5.024, -9.795, 11.429], [-2.507, -5.327, 11.433], [-2.505, -2.522, 11.501], [-4.899, -6.815, 11.564], [-2.384, -8.303, 11.569], [-4.976, -3.944, 11.628], [-4.976, -1.1, 11.63], [-5.755, -8.283, 12.709], [-5.819, -5.394, 12.701], [-3.236, -6.834, 12.709], [-3.3, -9.722, 12.704], [-0.792, -2.523, 12.762], [-3.281, -3.958, 12.773], [-3.281, -1.087, 12.774], [-6.627, -6.833, 13.904], [-4.11, -8.281, 13.905], [-4.11, -5.414, 13.934], [-6.624, -9.702, 13.937], [-1.598, -3.975, 13.948], [-1.598, -1.07, 13.947], [-4.103, -2.522, 13.95], [-4.959, -9.706, 16.196], [-2.447, -8.27, 16.194], [-4.966, -6.843, 16.193], [-2.445, -2.521, 16.206], [-4.956, -1.077, 16.204], [-2.443, -5.408, 16.196], [-4.957, -3.968, 16.204], [-6.625, -9.714, 18.456], [-4.107, -8.275, 18.459], [-6.626, -6.838, 18.458], [-4.109, -2.521, 18.458], [-1.59, -1.081, 18.46], [-4.108, -5.4, 18.458], [-1.591, -3.961, 18.46], [-3.267, -1.082, 19.655], [-3.266, -9.714, 19.655], [-5.783, -8.276, 19.654], [-3.268, -3.961, 19.655], [-0.75, -2.522, 19.655], [-3.266, -6.836, 19.655], [-5.784, -5.399, 19.656], [-4.943, -9.714, 20.853], [-2.425, -8.275, 20.849], [-4.943, -6.837, 20.851], [-2.426, -2.522, 20.852], [-4.944, -1.083, 20.849], [-2.426, -5.398, 20.854], [-4.944, -3.961, 20.851], [-6.61, -9.714, 23.106], [-4.093, -8.27, 23.107], [-6.606, -6.832, 23.113], [-4.089, -2.527, 23.112], [-1.578, -1.086, 23.106], [-4.084, -5.393, 23.117], [-1.567, -3.964, 23.115]]}}, {"contact_face": "(0001)", "contact_strains_percent": [1.5, -2.4], "area_angstrom2": 38.0, "formula": "C120Al10N15O12Ti30", "electron_barrier_eV": 3.13, "hole_barrier_eV": 2.17, "interface_energy_J_per_m2": -6.7, "k_mesh": [6, 4, 1], "largest_force_eV_per_angstrom": 0.232, "relaxation_settled": true, "thickest_mixed_layer_angstrom": 0.0, "contact_atoms": 55, "contact_atoms_over_3.6_angstrom_from_the_semiconductors": 45, "structure_from_the_learned_potential": {"lattice_angstrom": [[-5.035, 0.0, 0.0], [-2.518, -7.553, 0.0], [-1.514, 1.684, 38.127]], "species": ["Ti", "Ti", "Ti", "Ti", "Ti", "N", "N", "N", "N", "N", "Ti", "Ti", "Ti", "Ti", "Ti", "O", "O", "O", "O", "O", "O", "C", "C", "C", "C", "C", "C", "C", "C", "C", "C", "C", "C", "C", "C", "C", "C", "C", "C", "C", "C", "C", "C", "C", "C", "C", "C", "C", "C", "C", "C", "C", "C", "C", "C", "C", "C", "C", "C", "C", "C", "C", "C", "C", "C", "C", "C", "C", "C", "C", "C", "C", "C", "C", "C", "C", "C", "C", "C", "C", "C", "C", "C", "C", "C", "C", "C", "C", "C", "C", "C", "C", "C", "C", "C", "C", "C", "C", "C", "C", "C", "C", "C", "C", "C", "C", "C", "C", "C", "C", "C", "C", "C", "C", "C", "C", "C", "C", "C", "C", "C", "C", "C", "C", "C", "C", "C", "C", "C", "C", "C", "C", "C", "C", "C", "C", "C", "C", "C", "C", "C", "O", "O", "O", "O", "O", "O", "Ti", "Ti", "Ti", "Ti", "Ti", "N", "N", "N", "N", "N", "Ti", "Ti", "Ti", "Ti", "Ti", "Al", "Al", "Al", "Al", "Al", "Ti", "Ti", "Ti", "Ti", "Ti", "N", "N", "N", "N", "N", "Ti", "Ti", "Ti", "Ti", "Ti", "Al", "Al", "Al", "Al", "Al"], "cartesian_positions_angstrom": [[-3.435, -0.189, -12.998], [-3.46, -6.226, -12.993], [-5.955, -4.721, -12.992], [-0.931, -1.712, -12.973], [-3.446, -3.199, -12.97], [-1.773, -0.183, -11.846], [-4.302, -4.716, -11.822], [-6.755, -6.23, -11.813], [-1.765, -3.207, -11.792], [-4.261, -1.699, -11.791], [-0.062, -0.165, -10.769], [-2.59, -4.75, -10.753], [-5.129, -3.217, -10.615], [-2.577, -1.648, -10.573], [-5.022, -6.248, -10.514], [-6.23, -4.912, -9.345], [-3.718, -0.083, -9.341], [-3.848, -7.496, -9.289], [-3.821, -5.087, -9.272], [-3.744, -2.593, -9.238], [-1.239, -2.41, -9.215], [-6.275, -4.589, -7.977], [-3.767, -0.426, -7.976], [-3.781, -7.14, -7.957], [-3.772, -2.123, -7.942], [-3.774, -5.448, -7.951], [-1.254, -2.899, -7.932], [-5.032, -0.003, -7.158], [-2.51, -5.028, -7.156], [-5.03, -5.028, -7.135], [-5.036, -7.548, -7.14], [-2.511, -2.514, -7.117], [-5.028, -2.517, -7.118], [-2.454, -6.294, -6.244], [-5.094, -6.29, -6.233], [-2.458, -1.248, -6.228], [-2.568, -3.774, -6.228], [-5.087, -1.257, -6.232], [-4.978, -3.775, -6.22], [-3.772, -6.293, -5.363], [-3.773, -1.253, -5.353], [-6.293, -3.775, -5.35], [-6.293, -6.29, -5.321], [-3.769, -3.782, -5.318], [-1.254, -1.255, -5.32], [-3.778, -0.003, -4.445], [-3.775, -5.043, -4.451], [-3.776, -2.513, -4.449], [-6.298, -5.024, -4.443], [-1.259, -2.518, -4.445], [-3.774, -7.546, -4.453], [-5.036, -5.036, -3.561], [-5.036, -2.518, -3.561], [-2.518, -5.036, -3.561], [-2.518, -2.518, -3.561], [-2.518, 0.0, -3.561], [0.0, 0.0, -3.561], [-5.036, -3.777, -2.67], [-5.036, -1.259, -2.67], [-2.518, -3.777, -2.67], [-2.518, -1.259, -2.67], [-5.036, -6.294, -2.67], [-2.518, -6.294, -2.67], [-3.777, -6.294, -1.78], [-3.777, -3.777, -1.78], [-6.294, -6.294, -1.78], [-6.294, -3.777, -1.78], [-1.259, -1.259, -1.78], [-3.777, -1.259, -1.78], [-3.777, -5.036, -0.89], [-3.777, -2.518, -0.89], [-6.294, -5.036, -0.89], [-1.259, -2.518, -0.89], [-1.259, 0.0, -0.89], [-3.777, 0.0, -0.89], [-2.518, -7.553, 0.0], [-2.518, -5.036, 0.0], [-5.036, -7.553, 0.0], [-5.036, -5.036, 0.0], [-5.036, -2.518, 0.0], [-2.518, -2.518, 0.0], [-2.518, -6.294, 0.89], [-2.518, -3.777, 0.89], [-5.036, -6.294, 0.89], [-5.036, -3.777, 0.89], [-5.036, -1.259, 0.89], [-2.518, -1.259, 0.89], [-3.777, -1.259, 1.78], [-6.294, -6.294, 1.78], [-1.259, -1.259, 1.78], [-3.777, -6.294, 1.78], [-3.777, -3.777, 1.78], [-1.259, -3.777, 1.78], [-6.294, -7.553, 2.67], [-6.294, -5.036, 2.67], [-3.777, -7.553, 2.67], [-3.777, -5.036, 2.67], [-3.777, -2.518, 2.67], [-1.259, -2.518, 2.67], [-2.518, -2.518, 3.561], [-5.036, -7.553, 3.561], [-5.036, -2.518, 3.561], [-2.518, -7.553, 3.561], [-2.518, -5.036, 3.561], [-5.036, -5.036, 3.561], [-5.038, -6.298, 4.453], [-2.526, -6.295, 4.451], [-2.522, -1.256, 4.449], [-5.037, -3.775, 4.449], [-5.04, -1.258, 4.451], [-2.52, -3.78, 4.449], [-1.262, -1.26, 5.34], [-6.3, -6.298, 5.343], [-3.78, -6.292, 5.345], [-3.778, -3.781, 5.337], [-6.296, -3.769, 5.336], [-3.781, -1.251, 5.342], [-6.296, -5.034, 6.214], [-3.783, -2.514, 6.21], [-1.258, -0.001, 6.222], [-3.779, -5.038, 6.247], [-1.263, -2.513, 6.246], [-6.3, -7.553, 6.261], [-5.091, -5.031, 7.117], [-2.58, -2.513, 7.112], [-4.984, -2.511, 7.122], [-2.458, 0.002, 7.123], [-2.466, -5.03, 7.12], [-0.064, 0.004, 7.139], [-2.525, -3.768, 8.005], [-5.04, -3.774, 8.006], [-2.519, -1.261, 8.025], [-5.041, -6.288, 8.023], [-5.04, -1.258, 8.044], [-2.523, -6.284, 8.044], [-1.26, -3.386, 8.829], [-3.776, -4.161, 8.832], [-6.295, -6.707, 8.841], [-3.775, -0.847, 8.84], [-3.79, -5.856, 8.862], [-1.265, -1.69, 8.866], [-6.319, -3.869, 10.117], [-3.803, -3.686, 10.123], [-3.724, -1.198, 10.168], [-6.238, -6.351, 10.172], [-3.84, -6.19, 10.23], [-1.323, -1.361, 10.234], [-2.533, -0.009, 11.402], [-4.964, -4.579, 11.48], [-2.44, -3.01, 11.492], [-4.971, -1.499, 11.647], [-2.457, -6.076, 11.65], [-5.798, -3.036, 12.683], [-3.286, -4.544, 12.683], [-0.798, -0.013, 12.698], [-3.259, -1.524, 12.719], [-5.78, -6.057, 12.724], [-4.108, -3.044, 13.86], [-1.589, -4.535, 13.861], [-4.095, -0.014, 13.88], [-1.6, -1.523, 13.882], [-4.119, -6.056, 13.883], [-4.939, -4.541, 16.105], [-2.422, -3.033, 16.105], [-4.936, -1.524, 16.11], [-2.417, -0.011, 16.109], [-2.418, -6.051, 16.11], [-1.592, -4.544, 18.343], [-4.11, -3.034, 18.343], [-1.592, -1.524, 18.342], [-4.11, -0.012, 18.342], [-4.11, -6.055, 18.342], [-5.794, -6.054, 19.509], [-3.276, -4.543, 19.509], [-5.794, -3.032, 19.509], [-3.277, -1.522, 19.508], [-0.759, -0.011, 19.508], [-4.961, -4.543, 20.676], [-2.444, -3.032, 20.676], [-4.962, -1.522, 20.675], [-2.444, -0.012, 20.675], [-2.444, -6.054, 20.676], [-1.614, -4.541, 22.906], [-4.132, -3.027, 22.905], [-1.61, -1.52, 22.91], [-4.128, -0.016, 22.91], [-4.133, -6.058, 22.904]]}, "structure_relaxed_in_r2scan": {"lattice_angstrom": [[-5.035, 0.0, 0.0], [-2.518, -7.553, 0.0], [-1.459, 1.683, 38.234]], "species": ["Ti", "Ti", "Ti", "Ti", "Ti", "N", "N", "N", "N", "N", "Ti", "Ti", "Ti", "Ti", "Ti", "O", "O", "O", "O", "O", "O", "C", "C", "C", "C", "C", "C", "C", "C", "C", "C", "C", "C", "C", "C", "C", "C", "C", "C", "C", "C", "C", "C", "C", "C", "C", "C", "C", "C", "C", "C", "C", "C", "C", "C", "C", "C", "C", "C", "C", "C", "C", "C", "C", "C", "C", "C", "C", "C", "C", "C", "C", "C", "C", "C", "C", "C", "C", "C", "C", "C", "C", "C", "C", "C", "C", "C", "C", "C", "C", "C", "C", "C", "C", "C", "C", "C", "C", "C", "C", "C", "C", "C", "C", "C", "C", "C", "C", "C", "C", "C", "C", "C", "C", "C", "C", "C", "C", "C", "C", "C", "C", "C", "C", "C", "C", "C", "C", "C", "C", "C", "C", "C", "C", "C", "C", "C", "C", "C", "C", "C", "O", "O", "O", "O", "O", "O", "Ti", "Ti", "Ti", "Ti", "Ti", "N", "N", "N", "N", "N", "Ti", "Ti", "Ti", "Ti", "Ti", "Al", "Al", "Al", "Al", "Al", "Ti", "Ti", "Ti", "Ti", "Ti", "N", "N", "N", "N", "N", "Ti", "Ti", "Ti", "Ti", "Ti", "Al", "Al", "Al", "Al", "Al"], "cartesian_positions_angstrom": [[-3.463, -0.176, -13.026], [-3.482, -6.215, -13.017], [-5.981, -4.708, -13.016], [-0.957, -1.696, -13.0], [-3.468, -3.189, -12.997], [-1.788, -0.172, -11.863], [-4.313, -4.709, -11.843], [-6.78, -6.222, -11.827], [-1.785, -3.206, -11.82], [-4.278, -1.68, -11.82], [-0.064, -0.164, -10.759], [-2.593, -4.736, -10.746], [-5.13, -3.202, -10.648], [-2.574, -1.648, -10.613], [-5.041, -6.239, -10.567], [-6.245, -4.935, -9.328], [-3.734, -0.067, -9.323], [-3.851, -7.493, -9.282], [-3.829, -5.091, -9.27], [-3.768, -2.578, -9.252], [-1.263, -2.432, -9.225], [-6.287, -4.607, -7.982], [-3.771, -0.421, -7.979], [-3.781, -7.145, -7.958], [-3.78, -2.136, -7.956], [-3.776, -5.444, -7.955], [-1.261, -2.895, -7.944], [-5.032, -0.004, -7.154], [-2.512, -5.033, -7.153], [-5.038, -5.032, -7.145], [-5.038, -7.555, -7.142], [-2.519, -2.514, -7.125], [-5.034, -2.523, -7.122], [-2.456, -6.295, -6.239], [-5.097, -6.292, -6.237], [-2.465, -1.257, -6.227], [-2.57, -3.777, -6.232], [-5.086, -1.259, -6.232], [-4.98, -3.782, -6.224], [-3.778, -6.296, -5.364], [-3.777, -1.257, -5.355], [-6.295, -3.778, -5.354], [-6.292, -6.297, -5.323], [-3.773, -3.78, -5.321], [-1.258, -1.255, -5.323], [-3.778, -0.006, -4.449], [-3.776, -5.042, -4.452], [-3.776, -2.514, -4.45], [-6.295, -5.033, -4.45], [-1.259, -2.52, -4.45], [-3.776, -7.548, -4.451], [-5.036, -5.036, -3.561], [-5.036, -2.518, -3.561], [-2.518, -5.036, -3.561], [-2.518, -2.518, -3.561], [-2.518, 0.0, -3.561], [0.0, 0.0, -3.561], [-5.036, -3.777, -2.67], [-5.036, -1.259, -2.67], [-2.518, -3.777, -2.67], [-2.518, -1.259, -2.67], [-5.036, -6.294, -2.67], [-2.518, -6.294, -2.67], [-3.777, -6.294, -1.78], [-3.777, -3.777, -1.78], [-6.294, -6.294, -1.78], [-6.294, -3.777, -1.78], [-1.259, -1.259, -1.78], [-3.777, -1.259, -1.78], [-3.777, -5.036, -0.89], [-3.777, -2.518, -0.89], [-6.294, -5.036, -0.89], [-1.259, -2.518, -0.89], [-1.259, 0.0, -0.89], [-3.777, 0.0, -0.89], [-2.518, -7.553, 0.0], [-2.518, -5.036, 0.0], [-5.036, -7.553, 0.0], [-5.036, -5.036, 0.0], [-5.036, -2.518, 0.0], [-2.518, -2.518, 0.0], [-2.518, -6.294, 0.89], [-2.518, -3.777, 0.89], [-5.036, -6.294, 0.89], [-5.036, -3.777, 0.89], [-5.036, -1.259, 0.89], [-2.518, -1.259, 0.89], [-3.777, -1.259, 1.78], [-6.294, -6.294, 1.78], [-1.259, -1.259, 1.78], [-3.777, -6.294, 1.78], [-3.777, -3.777, 1.78], [-1.259, -3.777, 1.78], [-6.294, -7.553, 2.67], [-6.294, -5.036, 2.67], [-3.777, -7.553, 2.67], [-3.777, -5.036, 2.67], [-3.777, -2.518, 2.67], [-1.259, -2.518, 2.67], [-2.518, -2.518, 3.561], [-5.036, -7.553, 3.561], [-5.036, -2.518, 3.561], [-2.518, -7.553, 3.561], [-2.518, -5.036, 3.561], [-5.036, -5.036, 3.561], [-5.035, -6.295, 4.451], [-2.516, -6.295, 4.451], [-2.52, -1.258, 4.451], [-5.038, -3.777, 4.451], [-5.035, -1.258, 4.45], [-2.518, -3.776, 4.452], [-1.258, -1.259, 5.338], [-6.294, -6.304, 5.343], [-3.775, -6.294, 5.34], [-3.778, -3.779, 5.34], [-6.295, -3.77, 5.344], [-3.779, -1.252, 5.343], [-6.298, -5.04, 6.21], [-3.776, -2.514, 6.213], [-1.26, -0.0, 6.217], [-3.777, -5.039, 6.242], [-1.262, -2.51, 6.246], [-6.293, -7.554, 6.258], [-5.09, -5.036, 7.113], [-2.573, -2.514, 7.122], [-4.984, -2.52, 7.119], [-2.456, 0.005, 7.129], [-2.467, -5.034, 7.121], [-0.062, -0.0, 7.133], [-2.518, -3.774, 8.017], [-5.036, -3.78, 8.013], [-2.516, -1.258, 8.034], [-5.033, -6.286, 8.035], [-5.042, -1.265, 8.042], [-2.521, -6.289, 8.043], [-1.255, -3.396, 8.84], [-3.775, -4.156, 8.843], [-6.292, -6.702, 8.846], [-3.779, -0.851, 8.846], [-3.781, -5.87, 8.872], [-1.268, -1.684, 8.871], [-6.294, -3.856, 10.124], [-3.778, -3.706, 10.133], [-3.717, -1.202, 10.164], [-6.231, -6.354, 10.167], [-3.824, -6.215, 10.217], [-1.308, -1.348, 10.218], [-2.516, -0.009, 11.456], [-4.964, -4.57, 11.52], [-2.43, -3.015, 11.526], [-4.964, -1.496, 11.643], [-2.449, -6.073, 11.644], [-5.775, -3.024, 12.711], [-3.267, -4.551, 12.711], [-0.775, -0.011, 12.718], [-3.244, -1.521, 12.742], [-5.761, -6.058, 12.745], [-4.083, -3.044, 13.888], [-1.564, -4.536, 13.888], [-4.07, -0.013, 13.907], [-1.573, -1.524, 13.911], [-4.09, -6.055, 13.912], [-4.894, -4.534, 16.146], [-2.375, -3.038, 16.145], [-4.882, -1.526, 16.15], [-2.37, -0.01, 16.149], [-2.363, -6.047, 16.149], [-1.567, -4.541, 18.392], [-4.084, -3.031, 18.392], [-1.567, -1.522, 18.389], [-4.086, -0.008, 18.392], [-4.085, -6.05, 18.389], [-5.765, -6.051, 19.562], [-3.247, -4.54, 19.563], [-5.765, -3.029, 19.562], [-3.248, -1.518, 19.562], [-0.73, -0.008, 19.561], [-4.927, -4.539, 20.733], [-2.41, -3.026, 20.735], [-4.929, -1.518, 20.734], [-2.411, -0.007, 20.733], [-2.41, -6.051, 20.736], [-1.607, -4.535, 22.975], [-4.129, -3.022, 22.975], [-1.603, -1.513, 22.98], [-4.12, -0.015, 22.978], [-4.134, -6.054, 22.975]]}}], "notes_on_the_results": {"notes": ["the search could add or remove atoms at the chemical potentials given, as if from a reservoir, and the interface energy includes what that gained; had the two crystals been their only source, with pure elements left over, the same cells would give −5.02 J/m², or less if those elements reacted in turn"]}, "run_times": ["structure search with the learned potential PET-MAD, 3 runs (187 to 253 atoms): 1,576 to 2,179 s each on 16 vCPUs (AMD EPYC).", "r²SCAN relaxation in our DFT code, 2 runs (187 to 253 atoms): 443 to 2,199 s each on 16 vCPUs (Intel Xeon).", "r²SCAN single point in our DFT code, 2 runs (187 to 253 atoms): 702 to 3,249 s each on 16 vCPUs (Intel Xeon)."]}